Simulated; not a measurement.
{"formula": "Sr3Ni4Ga4", "space_group": "I-43m", "property": "optical response and colour of a metal", "method": {"name": "r²SCAN", "program": "dft", "known_error": "In our tests on 21 metals, its reflectance near 633 nm missed the measured one by 4 percentage points in the median, but by 19 to 28 in copper, TiN and AuAl₂, and in an earlier test by 38 in VN."}, "notes": ["The spectrum is that of independent particles, without local fields or spin–orbit coupling. The free electrons' damping isn't calculated, but taken as 0.1 eV. The transitions between bands are smeared by 0.1 eV, and their lifetimes, which would smooth peaks and dips, are left out.", "A reflectance is a flat surface's at normal incidence, and the colour is that of its mirror reflection in daylight. They and ε are means over polarisations. The film is free-standing and has that mean ε, and the sunlight is AM1.5G. The sphere is far smaller than the wavelength, and a value for a range is a mean over photon energy. The dip is the lowest clear local minimum from 390 to 750 nm, and its place is only rough.", "The lowest plasmon is taken as the first energy at which ε₁ rises through zero with an ε₂ under 2, or under 5 if that zero is sharp. The strongest peak of energy loss can lie far higher. Over 8 eV ε₁ often grazes zero, so the plasmon can be many eV wide, and another zero could have counted. Its energy hasn't been tested against measurement."], "values": {"unscreened_plasma_energy_of_free_electrons_eV": 2.61, "lowest_plasmon_eV": 12.62, "interband_onset_eV": null, "reflectance_percent": {"450 nm": 46, "550 nm": 53, "633 nm": 50, "650 nm": 49}, "permittivity_at_633_nm": {"ε1": -0.93, "ε2": 15}, "dip_in_reflectance": {"wavelength_nm": 670, "reflectance_percent": 48}, "interband_ε2": {"0.5 eV": 98, "0.75 eV": 69, "1 eV": 32, "1.25 eV": 17, "1.5 eV": 16, "2 eV": 15, "3 eV": 8.7, "5 eV": 5.9}, "plasmonic_quality_−ε1/ε2_at_633_nm": 0.06, "colour_CIELAB": {"L*": 77, "a*": -2, "b*": 5, "C*": 6}, "sunlight_absorbed_by_an_opaque_piece_percent": 42, "daylight_through_a_10_nm_film_percent": 32, "absorption_of_a_small_sphere_in_water_um2_per_um3": {"400 to 700 nm": 23, "700 to 1350 nm": 7.6}, "mean_interband_ε2_from_800_to_2500_nm": 43}, "structure": {"cell": {"a": 7.525}, "sites": [["Sr", "6b", 0, 0.5, 0.5], ["Ni", "8c", 0.1208, 0.1208, 0.1208], ["Ga", "8c", 0.3056, 0.3056, 0.3056]], "relaxed_in": "r²SCAN", "starting_structure": "a calculated one from the Open Quantum Materials Database"}, "ground_state": {"method": "r²SCAN", "program": "dft", "energy_above_hull_meV_per_atom": 13, "magnetic_order": "none"}, "notes_on_the_results": {"notes": ["The mean ε₁ first rises through zero at 0.30 eV, but with an ε₂ of 110 that is too damped to count as a plasmon. The lowest zero that is sharp, or has little loss, is the plasmon at 12.62 eV.", "The mean ε₂ of the transitions between bands is already over 1 at 0.3 eV, the lowest energy that is looked at, so no onset is given. A clear window, in which it stays under 1 just above the plasmon, is looked for only where the plasmon lies under 5 eV.", "The absorption of a small sphere of it in water has no strong, clear peak between 0.5 and 5 eV, but rises to 79 μm² per μm³ by 5 eV. The sphere's plasmon needs ε₁ near −3.5 and a small ε₂."]}, "run_times": {"this_property": ["r²SCAN single point with independent-particle optics (11 atoms, 7×7×7 k-mesh, 175 bands, k·p interpolation between the k-points): 77 s on 4 vCPUs (AMD EPYC)."]}}